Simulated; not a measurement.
{"formula": "Eu2BN2Br", "space_group": "R-3m", "property": "relaxed structure and formation energy", "method": {"name": "r²SCAN", "program": "dft", "known_error": "On compounds other than oxides and halides in our tests, it missed measured formation enthalpies by 0.06 eV per atom and volumes by 1.6% on average. Its competing phases and elements may have used any of our builds. Put on one zero, their energies agreed within 0.13 meV per atom in nine of ten, but about one magnetic run in fifty ended in another state."}, "notes": ["A learned potential took the relaxation's first steps, and DFT finished it. No distortion of lower symmetry was looked for, except any that an order of spins or orbitals brings, so the crystal may be unstable against one.", "The hull is built from a list of measured and predicted phases of these elements, in the same method. Most of those were relaxed by a learned potential and then loosely by DFT, which in a few left the potential's cell as it was.", "Our list of phases has no other structure of this formula, so none was compared.", "r²SCAN can make the volume of a compound of divalent Eu 5% too small.", "r²SCAN can choose the wrong magnetic order, or give one to a crystal that really has none."], "caution": "Some of these results are doubtful; see the notes after them.", "structure": {"cell": {"a": 4.025, "c": 26.604}, "sites": [["Eu", "6c", 0, 0, 0.2513], ["B", "3a", 0, 0, 0], ["N", "6c", 0, 0, 0.0505], ["Br", "3b", 0, 0, 0.5]], "relaxed_in": "r²SCAN", "before_relaxation": {"source": "a calculated one from the Materials Project", "space_group": "R-3m", "cell": {"a": 4.06, "c": 26.746}, "sites": [["Eu", "6c", 0, 0, 0.2518], ["B", "3a", 0, 0, 0], ["N", "6c", 0, 0, 0.0506], ["Br", "3b", 0, 0, 0.5]]}}, "values": {"formation_energy_eV_per_atom": -1.59, "energy_above_hull_meV_per_atom": 0, "cohesive_energy_eV_per_atom": 5.17, "band_gap_eV": 0.12, "gap_is_direct": false, "least_direct_gap_eV": 0.22, "density_g_per_cm3": 5.64, "volume_Å3_per_atom": 20.74, "magnetic_order": "ferromagnetic", "kind_of_order_is_decided_in_this_method": false, "net_moment_μB_per_formula_unit": 14.0, "dimensions_of_bonding": 3, "is_polar": false, "nearest_neighbours_Å": {"B–N": 1.34, "Eu–N": 2.47, "Eu–Br": 3.24}, "neighbours": {"Eu": "3 N at 2.47 Å, 3 B at 3.19 Å and 3 Br at 3.24 Å", "B": "2 N at 1.34 Å (180° apart)", "N": "1 B at 1.34 Å and 3 Eu at 2.47 Å", "Br": "6 Eu at 3.24 Å"}, "lowest_mixture_of_other_formulas": [{"formula": "Eu3B2N4", "space_group": "P2_12_12_1", "share_of_atoms": 0.75, "formation_energy_eV_per_atom": -1.291, "structure_is_by_analogy": true}, {"formula": "EuBr2", "space_group": "P4/n", "share_of_atoms": 0.25, "formation_energy_eV_per_atom": -2.324, "structure_is_from": "the Materials Project"}], "energy_above_that_mixture_meV_per_atom": -41}, "notes_on_the_results": {"notes": ["Through its 3 N and 3 Br, Eu shares edges with 9 Eu, and corners with 3 Eu (Eu–Br–Eu 180°). That count leaves out B.", "The formation energy is relative to distorted bcc Eu (antiferromagnetic in r²SCAN), α-rhombohedral B, N₂ molecules and solid Br₂.", "The relaxed crystal is itself among the listed phases, one from the Materials Project, and the Materials Project or the COD lists a sample in its space group.", "The magnetic order is undecided, since the lowest states are too close to rank with confidence.", "The gap depends on the order: in r²SCAN and on the same k-points, another state, with opposed spins and no net moment, has a gap that is 0.10 eV wider.", "The band gap is indirect, from a point near k = (0.21, 0.21, 0) to Γ. Both edges of the gap belong to the majority spin. The least direct gap within one spin lies at Γ. r²SCAN puts europium's filled 4f states too high, so the real gap may be much wider than r²SCAN's. Here k is in the reciprocal axes of the conventional cell."]}, "run_times": {"relaxation_and_ground_state": ["r²SCAN single point, 10 runs (spin-polarised): from 7 s (6 atoms, 100 k-points) to 37 s (6 atoms, 392 k-points) on 4 vCPUs, summing to 2.6 min.", "r²SCAN single point, 5 runs (spin-polarised, light settings): from 7 s (12 atoms, 100 k-points) to 15 s (24 atoms, 64 k-points) on 16 vCPUs (AMD EPYC), summing to 47 s.", "r²SCAN relaxation (6 atoms, 196 k-points, spin-polarised, 5 steps): 18 s on 4 vCPUs (AMD EPYC).", "r²SCAN single point with band energies (6 atoms, 392 k-points, bands at 105 k-points, spin-polarised): 10 s on 16 vCPUs (AMD EPYC).", "r²SCAN single point with band energies (6 atoms, 392 k-points, bands at 14 k-points, spin-polarised): 16 s on 4 vCPUs (AMD EPYC).", "Together these used 28 vCPU-minutes."]}}